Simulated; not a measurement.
{"series": "Rh(EtCp)(CO)2* + O* → Rh(cyclo[C(CHCH3)CHCHCHCH])(CO)2* + OH* (EtCp is ethylcyclopentadienyl, C7H9) on Rh(111)", "what_changes": "the layer that covers the face", "about": "These values are gathered from the members' own records, and the series may have further members that aren't given here. A pair of members is compared in the methods that have both. The methods disagree on it if two put it in opposite orders, each by more than any stated margin, and it's otherwise too close to tell if one is within that margin. Signs are counted likewise. A percentage is null where the mean size is within the margin. Agreement between methods doesn't show that they're right.", "quantities": [{"quantity": "the top above the reactants, in eV", "methods_and_checks": ["Plane-wave PAW DFT. rev-vdW-DF2 made the structures and vibrations, from starts that learned potentials proposed, and r²SCAN+rVV10, optB88-vdW and RPBE are single points on those structures. optB88-vdW is close kin to rev-vdW-DF2, so their agreement shows little. RPBE has no dispersion, so it binds large fragments too weakly, to the slab and to each other. A star marks what is adsorbed. Energies are electronic, with no zero-point energy unless they say so. PET-MAD ran with D3 dispersion. A covered cell keeps its whole layer, and no barrier to getting through that is counted. Against 15 barriers of small molecules on Ru, Rh, Ir and NiAl, derived from measurements (three are those of functionals that match molecular beams, one of them RPBE), the mean absolute error was 0.41 eV (46% of the mean size) in rev-vdW-DF2, 0.50 (55%) in r²SCAN+rVV10, 0.35 (39%) in optB88-vdW and 0.16 (18%) in RPBE. On average rev-vdW-DF2 put the 7 from the gas 0.56 eV (77%) too low, the 5 splittings on the surface 0.29 eV (31%) too low and the 3 recombinations 0.28 eV (22%) too high. In rev-vdW-DF2, 29 differences between them of over 0.2 eV (0.87 on average) were 58% off, and 86% had the right sign. So rev-vdW-DF2 missed our pass mark (0.2 eV and 25%, with differences under 50% off and 85% right in sign). RPBE met it. Trends between faces are barely tested. No measured case had a halogen, a precursor or a large ligand, or was on Mo or a silicide. That check is of clean faces. Among spectators only two values were checked, water's binding among O on Ru and CO's barrier to burning among O on Rh (with 0.44 of a layer, against the measured 0.5), and the mean absolute error was 0.18 eV (20% of the mean size) in rev-vdW-DF2, 0.33 (37%) in r²SCAN+rVV10, 0.18 (21%) in optB88-vdW and 0.27 (30%) in RPBE. These are too few for a pass."], "members": [{"member": "none", "rev-vdW-DF2": 0.93, "r²SCAN+rVV10": 0.99, "optB88-vdW": 0.96, "RPBE": 1.02}, {"member": "O*, 12 in the cell, or 7.6 a nm²", "note": "Its own record lists doubts. ", "rev-vdW-DF2": 0.69, "r²SCAN+rVV10": 0.76, "optB88-vdW": 0.69, "RPBE": 1.07}], "agreement": {"margin": 0.05, "all methods but RPBE": {"on_each_member's_sign": {"agree": 2, "disagree": 0}, "on_each_pair's_order": {"agree": 1, "disagree": 0}}, "all methods": {"on_each_member's_sign": {"agree": 2, "disagree": 0}, "on_each_pair's_order": {"agree": 0, "disagree": 0, "too_close_to_tell": 1}}, "r²SCAN+rVV10 against rev-vdW-DF2": {"on_each_member's_sign": {"agree": 2, "disagree": 0}, "on_each_pair's_order": {"agree": 1, "disagree": 0}, "mean_difference": 0.065, "mean_absolute_difference_as_percent_of_the_mean_size": 8.0, "mean_absolute_difference_in_changes_between_members_as_percent_of_their_mean_size": 4.2}, "optB88-vdW against rev-vdW-DF2": {"on_each_member's_sign": {"agree": 2, "disagree": 0}, "on_each_pair's_order": {"agree": 1, "disagree": 0}, "mean_difference": 0.015, "mean_absolute_difference_as_percent_of_the_mean_size": 1.9, "mean_absolute_difference_in_changes_between_members_as_percent_of_their_mean_size": 12.5}, "RPBE against rev-vdW-DF2": {"on_each_member's_sign": {"agree": 2, "disagree": 0}, "on_each_pair's_order": {"agree": 0, "disagree": 0, "too_close_to_tell": 1}, "mean_difference": 0.235, "mean_absolute_difference_as_percent_of_the_mean_size": 29.0, "mean_absolute_difference_in_changes_between_members_as_percent_of_their_mean_size": 120.8}}}]}